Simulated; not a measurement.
{"formula": "Cr2VSe4", "space_group": "C2/m", "property": "magnetocrystalline anisotropy and orbital moments", "method": {"name": "r²SCAN with spin–orbit coupling, in the projected form, by second variation, without the spins' canting", "program": "dft", "known_error": "On insulators with first-row d³ or high-spin d⁵ ions in our tests, it missed the measured anisotropy by up to 0.35 meV per magnetic atom. On eight of those in the DFT code, second variation missed by up to 0.13 meV, which was half of that crystal's measured value, and gave the wrong sign for one with a tiny anisotropy. r²SCAN has no unique form for spins that can tilt. On 60 random magnets with small cells, in the DFT code but with older PAW data and coarser k-meshes, the spin–orbit part in its multicollinear form, which we trust less, differed from the projected form's by a median of 21%, and had the other sign for 6."}, "notes": ["These values belong to the calculated collinear order, which may well not be the real one, and another order would have others.", "The anisotropy is for 0 K, and includes the dipolar energy. We haven't tested the orbital moments against measurements.", "The remaining notes are on the crystal's structure and ground state.", "r²SCAN can choose the wrong magnetic order, or give one to a crystal that really has none."], "caution": "The crystal's structure or ground state is in some doubt; see the notes after the results.", "values": {"anisotropy_constant_MJ_per_m3": 0.2, "anisotropy_energy_meV_per_magnetic_atom": 0.058, "easy_axis": "[0.08 1 −0.99]", "hard_axis": "[0.61 0.80 1]", "direction_is_clear_of_the_known_error": false, "orbital_moments_μB": {"spins along [0.08 1 −0.99]": {"Cr": 0.004, "V": -0.01}, "spins along [−0.17 1 0.09]": {"Cr": 0.004, "V": -0.013}}}, "structure": {"cell": {"a": 13.459, "b": 3.613, "c": 6.381, "beta": 117.82}, "sites": [["Cr", "4i", 0.2546, 0, 0.271], ["V", "2a", 0, 0, 0], ["Se", "4i", 0.1268, 0, 0.4579], ["Se", "4i", 0.367, 0, 0.0338]], "relaxed_in": "r²SCAN", "starting_structure": "a calculated one from the Open Quantum Materials Database"}, "ground_state": {"method": "r²SCAN", "program": "dft", "energy_above_hull_meV_per_atom": 0, "magnetic_order": "antiferromagnetic"}, "notes_on_the_results": {"notes": ["In the calculated order, spins are opposed in all of the Cr–V pairs at 3.03 Å and in half of the Cr–Cr pairs at 3.49 Å. The real crystal's pattern can be another.", "Spin–orbit coupling is added to the collinear state by second variation. In r²SCAN the spin moments within atomic spheres are Cr ±2.79, V ±2.30 μB. The magnetic atoms are taken to be those of Cr and V. Without spin–orbit coupling, and on a rough k-mesh, the gap is about 0.6 eV.", "The easiest direction comes out as [0.08 1 −0.99]. Spins along [−0.17 1 0.09] cost 0.058 meV per magnetic atom more, and along [0.61 0.80 1], the hardest, 0.124. The barrier between the first two is K = 0.202 MJ/m³, to within about 0.002 from the k-points and their smearing. In our tests on insulators semilocal functionals have missed by as much as this K, so which direction is easiest is in some doubt. The order has less symmetry than the crystal, and this is for the domain whose spins are reversed by the shortest step along [110] and kept by that along [1 −1 0].", "In meV per magnetic atom, the energy along [−0.17 1 0.09] less that along [0.08 1 −0.99] is made of +0.0387 from spin–orbit coupling in second variation and +0.0190 from the dipolar fields between the atoms (without a sample's shape). Half the change in each element's spin–orbit energy is Cr −0.0084, V +0.0015, Se +0.0439. That splits what two elements cause together equally between them, and would add up to the first part if second order were exact.", "Orbital moments are means over a site's atoms, projected on orthogonalised (Löwdin) atomic orbitals, in second variation, and positive where parallel to the atom's spin.", "The dipolar part is summed over the spin density of the run without spin–orbit coupling. It leaves out each atom's field on itself, taking an atom to be all the points that lie nearest to it. With touching spheres as the atoms, it would be +0.0185 meV per magnetic atom, in place of +0.0190.", "In its projected form, r²SCAN sees the spin density only along the direction that is being tested, so a tilt of the spins away from that direction has no exchange field. Symmetry lets the spins cant when they lie along some of these directions. The projected form leaves out the energy of that canting, which can exceed the whole anisotropy, and reverse its sign. Second variation in the multicollinear form, which includes canting but can also give an ion a false anisotropy, above all one of spin ½, would make the whole energy along [−0.17 1 0.09] less that along [0.08 1 −0.99] +0.051 meV per magnetic atom, in place of +0.058.", "The finest k-mesh has 480 points, with a smearing of 0.05 eV. The directions are compared by their free energies at that smearing. The PAW data and the cutoff, of 528 eV, are the defaults of the DFT code.", "The remaining notes are on the crystal's structure and ground state.", "In its magnetic order, a distortion strains the crystal by up to 0.3% and shifts atoms by up to 0.03 Å, which is averaged out in the structure that is given.", "Without a U, the gap in r²SCAN of a compound with moments on an open d shell can be several times too narrow."]}, "run_times": {"this_property": ["r²SCAN single point (14 atoms, 60 k-points, spin-polarised): 25 s on 8 vCPUs (Intel Xeon).", "NumPy and SciPy, dipolar sum over the spin density: 7 s on 8 vCPUs (Intel Xeon).", "r²SCAN single point with force-theorem magnetic anisotropy, continued from the converged state, 2 runs (14 atoms, 60 k-points, 480-point k-mesh for the non-self-consistent bands, spin-polarised): 8.9 to 12 min each on 8 vCPUs (Intel Xeon).", "Together these used 2.9 vCPU-hours."]}}